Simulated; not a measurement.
{"material": "amorphous Hf₀.₆P₀.₄O₂.₂ on GaN", "family": "amorphous insulators on GaN and silicon carbide", "design": {"channel": "GaN", "host": "Hf", "guest": "P", "share": 0.4, "nitrogen": 0}, "what": "one periodic stack of amorphous Hf₀.₆P₀.₄O₂.₂ and GaN(0001), with two interfaces", "formula": "Ga120Hf21H18N120O86P14", "method": "Quenched from the melt with the learned potential PET-MAD, and partly relaxed in r²SCAN with the channel's inner planes held. The barriers use this stack's line-up, HSE06 edges for the channel, and dielectric-dependent PBE0 edges for the vibrating glass. The channel is two mirrored halves, whose backs are capped with hydrogen and face each other across a gap.", "check_against_measurements": {"summary": "Barriers for holes were compared with 18 photoemission values from three groups, mostly of simple oxides on GaN. A change of insulator within one group's values was 0.63 eV off, against 1.03 eV for predicting no change, but among the metal oxides alone it was hardly better than predicting no change. Barriers for electrons failed the same check (1.6 eV off, no better than no change), and oxynitrides, the interface's own dipole and the other properties are unchecked.", "properties": {"barrier for holes": {"bar": "missed, with an error in a change of 0.63 eV, where 0.5 was allowed and predicting no change gives 1.03", "least_change_taken_as_resolved": "0.65 eV"}}, "failed": {"barrier for electrons": "an error in a change of 1.63 eV, against a bar of 0.50 and 1.60 for predicting no change"}}, "known_limit": "Against 12 measured cases on GaN and SiC, ten of this method's conduction edges were within about 0.8 eV, as often high as low. MgO's was about 3 eV too low, and that of an oxide of Al and Ti 1.5 eV too high. So a change in the barrier for electrons between insulators was no better than predicting none.", "caveats": ["By our own rule, a cell is partly crystallised if its cations' strongest Bragg peak is over half a perfect crystal's. Glassy ones have 0.15 to 0.4 of it, and some lie between.", "The hybrid's gaps of these glasses can miss those of real films by about 2 eV either way. Silica's is 9.9 eV against a measured 8.9 (Afanas'ev and Stesmans, 2000), and MgO's barriers on GaN are 2.3 eV for holes and 0.1 for electrons, against a measured 1.2 and 2.8 (Supardan and colleagues, 2019)."], "against_photoemission": "This very pair wasn't compared. In the check's HfO₂ on GaN, the barrier for holes is 0.31 eV above the median of 2 series of measurements (whose values span 1.3 eV). This design may miss by another amount.", "quench_ps": 13.8, "partly_crystallised": false, "strongest_bragg_peak_of_the_cations": 0.235, "barriers_ev": {"electrons": 2.589, "holes": 1.831}, "r2scan_gap_at_one_k_point_ev": 2.349, "largest_force_left_ev_angstrom": 0.108, "structure_from_learned_potential": {"lattice_angstrom": [[9.567, 5.524, 0.0], [-9.567, 5.524, 0.0], [0.0, 0.0, 46.775]], "sites_fractional": [["Ga", 0.0032, 0.5017, 0.5982], ["Ga", 0.1621, 0.833, 0.6018], ["Ga", 0.0013, 0.0033, 0.5994], ["Ga", 0.1672, 0.3324, 0.6015], ["Ga", 0.3345, 0.6718, 0.6016], ["Ga", 0.3362, 0.1696, 0.6008], ["Ga", 0.4997, 0.5002, 0.6029], ["Ga", 0.6709, 0.8361, 0.5993], ["Ga", 0.5009, 0.9997, 0.5927], ["Ga", 0.6777, 0.3384, 0.6026], ["Ga", 0.8362, 0.6729, 0.5996], ["Ga", 0.8385, 0.1649, 0.5972], ["N", 0.1688, 0.6716, 0.5868], ["N", 0.332, 0.9985, 0.5872], ["N", 0.169, 0.1677, 0.586], ["N", 0.3333, 0.5035, 0.5877], ["N", 0.502, 0.834, 0.5849], ["N", 0.5088, 0.3359, 0.5878], ["N", 0.6651, 0.6651, 0.5871], ["N", 0.8351, 0.9961, 0.5841], ["N", 0.6693, 0.1689, 0.5867], ["N", 0.8358, 0.5047, 0.5866], ["N", 0.0023, 0.837, 0.5853], ["N", 0.0042, 0.336, 0.5852], ["Ga", 0.1675, 0.668, 0.5449], ["Ga", 0.3306, 0.9996, 0.5443], ["Ga", 0.1665, 0.1669, 0.5447], ["Ga", 0.3333, 0.5002, 0.5456], ["Ga", 0.5001, 0.8314, 0.5434], ["Ga", 0.5019, 0.3344, 0.5457], ["Ga", 0.6659, 0.6656, 0.5451], ["Ga", 0.8338, 0.9986, 0.5435], ["Ga", 0.6686, 0.1692, 0.5438], ["Ga", 0.8333, 0.5008, 0.5447], ["Ga", 0.0002, 0.834, 0.5443], ["Ga", 0.002, 0.3343, 0.5441], ["N", 0.0, 0.5, 0.5306], ["N", 0.1667, 0.8333, 0.5306], ["N", 0.0, 0.0, 0.5306], ["N", 0.1667, 0.3333, 0.5306], ["N", 0.3333, 0.6667, 0.5306], ["N", 0.3333, 0.1667, 0.5306], ["N", 0.5, 0.5, 0.5306], ["N", 0.6667, 0.8333, 0.5306], ["N", 0.5, 0.0, 0.5306], ["N", 0.6667, 0.3333, 0.5306], ["N", 0.8333, 0.6667, 0.5306], ["N", 0.8333, 0.1667, 0.5306], ["Ga", 0.0, 0.5, 0.4888], ["Ga", 0.1667, 0.8333, 0.4888], ["Ga", 0.0, 0.0, 0.4888], ["Ga", 0.1667, 0.3333, 0.4888], ["Ga", 0.3333, 0.6667, 0.4888], ["Ga", 0.3333, 0.1667, 0.4888], ["Ga", 0.5, 0.5, 0.4888], ["Ga", 0.6667, 0.8333, 0.4888], ["Ga", 0.5, 0.0, 0.4888], ["Ga", 0.6667, 0.3333, 0.4888], ["Ga", 0.8333, 0.6667, 0.4888], ["Ga", 0.8333, 0.1667, 0.4888], ["N", 0.1667, 0.6667, 0.4751], ["N", 0.3333, 1.0, 0.4751], ["N", 0.1667, 0.1667, 0.4751], ["N", 0.3333, 0.5, 0.4751], ["N", 0.5, 0.8333, 0.4751], ["N", 0.5, 0.3333, 0.4751], ["N", 0.6667, 0.6667, 0.4751], ["N", 0.8333, 1.0, 0.4751], ["N", 0.6667, 0.1667, 0.4751], ["N", 0.8333, 0.5, 0.4751], ["N", 0.0, 0.8333, 0.4751], ["N", 1.0, 0.3333, 0.4751], ["Ga", 0.1667, 0.6667, 0.4333], ["Ga", 0.3333, 1.0, 0.4333], ["Ga", 0.1667, 0.1667, 0.4333], ["Ga", 0.3333, 0.5, 0.4333], ["Ga", 0.5, 0.8333, 0.4333], ["Ga", 0.5, 0.3333, 0.4333], ["Ga", 0.6667, 0.6667, 0.4333], ["Ga", 0.8333, 1.0, 0.4333], ["Ga", 0.6667, 0.1667, 0.4333], ["Ga", 0.8333, 0.5, 0.4333], ["Ga", 0.0, 0.8333, 0.4333], ["Ga", 1.0, 0.3333, 0.4333], ["N", 0.0, 0.5, 0.4196], ["N", 0.1667, 0.8333, 0.4196], ["N", 0.0, 0.0, 0.4196], ["N", 0.1667, 0.3333, 0.4196], ["N", 0.3333, 0.6667, 0.4196], ["N", 0.3333, 0.1667, 0.4196], ["N", 0.5, 0.5, 0.4196], ["N", 0.6667, 0.8333, 0.4196], ["N", 0.5, 0.0, 0.4196], ["N", 0.6667, 0.3333, 0.4196], ["N", 0.8333, 0.6667, 0.4196], ["N", 0.8333, 0.1667, 0.4196], ["Ga", 0.0, 0.5, 0.3777], ["Ga", 0.1667, 0.8333, 0.3777], ["Ga", 0.0, 0.0, 0.3777], ["Ga", 0.1667, 0.3333, 0.3777], ["Ga", 0.3333, 0.6667, 0.3777], ["Ga", 0.3333, 0.1667, 0.3777], ["Ga", 0.5, 0.5, 0.3777], ["Ga", 0.6667, 0.8333, 0.3777], ["Ga", 0.5, 0.0, 0.3777], ["Ga", 0.6667, 0.3333, 0.3777], ["Ga", 0.8333, 0.6667, 0.3777], ["Ga", 0.8333, 0.1667, 0.3777], ["N", 0.1667, 0.6667, 0.3641], ["N", 0.3333, 1.0, 0.3641], ["N", 0.1667, 0.1667, 0.3641], ["N", 0.3333, 0.5, 0.3641], ["N", 0.5, 0.8333, 0.3641], ["N", 0.5, 0.3333, 0.3641], ["N", 0.6667, 0.6667, 0.3641], ["N", 0.8333, 1.0, 0.3641], ["N", 0.6667, 0.1667, 0.3641], ["N", 0.8333, 0.5, 0.3641], ["N", 0.0, 0.8333, 0.3641], ["N", 1.0, 0.3333, 0.3641], ["H", 0.3333, 1.0, 0.3422], ["H", 0.1667, 0.1667, 0.3422], ["H", 0.3333, 0.5, 0.3422], ["H", 0.5, 0.8333, 0.3422], ["H", 0.6667, 0.6667, 0.3422], ["H", 0.6667, 0.1667, 0.3422], ["H", 0.8333, 0.5, 0.3422], ["H", 0.0, 0.8333, 0.3422], ["H", 1.0, 0.3333, 0.3422], ["Ga", 0.9943, 0.4944, 0.997], ["Ga", 0.1643, 0.8276, 0.9995], ["Ga", 0.0011, 0.9981, 0.9994], ["Ga", 0.1671, 0.3305, 0.9988], ["Ga", 0.3322, 0.6647, 0.0006], ["Ga", 0.3332, 0.1674, 0.0039], ["Ga", 0.4985, 0.4992, 0.0023], ["Ga", 0.665, 0.8302, 0.0038], ["Ga", 0.4977, 0.9973, 0.0017], ["Ga", 0.6624, 0.3353, 0.9981], ["Ga", 0.8286, 0.6637, 0.9991], ["Ga", 0.8256, 0.1646, 0.9988], ["N", 0.1621, 0.6591, 0.0126], ["N", 0.3294, 0.9944, 0.0138], ["N", 0.1632, 0.1656, 0.0143], ["N", 0.3284, 0.4965, 0.0142], ["N", 0.4969, 0.832, 0.0152], ["N", 0.5035, 0.3373, 0.0155], ["N", 0.6668, 0.6649, 0.0156], ["N", 0.8331, 0.0019, 0.0125], ["N", 0.6634, 0.1678, 0.0133], ["N", 0.8319, 0.4981, 0.0127], ["N", 0.9987, 0.8296, 0.0129], ["N", 0.9966, 0.3281, 0.0114], ["Ga", 0.1655, 0.6649, 0.0548], ["Ga", 0.3325, 0.9984, 0.0558], ["Ga", 0.1657, 0.1671, 0.0557], ["Ga", 0.3324, 0.4992, 0.0556], ["Ga", 0.4991, 0.8329, 0.0563], ["Ga", 0.5021, 0.3348, 0.0563], ["Ga", 0.6673, 0.6658, 0.0564], ["Ga", 0.8342, 0.0013, 0.0552], ["Ga", 0.6668, 0.1678, 0.0552], ["Ga", 0.8332, 0.4997, 0.0545], ["Ga", 0.9997, 0.8324, 0.0549], ["Ga", 0.9998, 0.3331, 0.0543], ["N", 0.0, 0.5, 0.0692], ["N", 0.1667, 0.8333, 0.0692], ["N", 0.0, 0.0, 0.0692], ["N", 0.1667, 0.3333, 0.0692], ["N", 0.3333, 0.6667, 0.0692], ["N", 0.3333, 0.1667, 0.0692], ["N", 0.5, 0.5, 0.0692], ["N", 0.6667, 0.8333, 0.0692], ["N", 0.5, 0.0, 0.0692], ["N", 0.6667, 0.3333, 0.0692], ["N", 0.8333, 0.6667, 0.0692], ["N", 0.8333, 0.1667, 0.0692], ["Ga", 0.0, 0.5, 0.111], ["Ga", 0.1667, 0.8333, 0.111], ["Ga", 0.0, 0.0, 0.111], ["Ga", 0.1667, 0.3333, 0.111], ["Ga", 0.3333, 0.6667, 0.111], ["Ga", 0.3333, 0.1667, 0.111], ["Ga", 0.5, 0.5, 0.111], ["Ga", 0.6667, 0.8333, 0.111], ["Ga", 0.5, 0.0, 0.111], ["Ga", 0.6667, 0.3333, 0.111], ["Ga", 0.8333, 0.6667, 0.111], ["Ga", 0.8333, 0.1667, 0.111], ["N", 0.1667, 0.6667, 0.1247], ["N", 0.3333, 1.0, 0.1247], ["N", 0.1667, 0.1667, 0.1247], ["N", 0.3333, 0.5, 0.1247], ["N", 0.5, 0.8333, 0.1247], ["N", 0.5, 0.3333, 0.1247], ["N", 0.6667, 0.6667, 0.1247], ["N", 0.8333, 1.0, 0.1247], ["N", 0.6667, 0.1667, 0.1247], ["N", 0.8333, 0.5, 0.1247], ["N", 0.0, 0.8333, 0.1247], ["N", 1.0, 0.3333, 0.1247], ["Ga", 0.1667, 0.6667, 0.1666], ["Ga", 0.3333, 1.0, 0.1666], ["Ga", 0.1667, 0.1667, 0.1666], ["Ga", 0.3333, 0.5, 0.1666], ["Ga", 0.5, 0.8333, 0.1666], ["Ga", 0.5, 0.3333, 0.1666], ["Ga", 0.6667, 0.6667, 0.1666], ["Ga", 0.8333, 1.0, 0.1666], ["Ga", 0.6667, 0.1667, 0.1666], ["Ga", 0.8333, 0.5, 0.1666], ["Ga", 0.0, 0.8333, 0.1666], ["Ga", 1.0, 0.3333, 0.1666], ["N", 0.0, 0.5, 0.1803], ["N", 0.1667, 0.8333, 0.1803], ["N", 0.0, 0.0, 0.1803], ["N", 0.1667, 0.3333, 0.1803], ["N", 0.3333, 0.6667, 0.1803], ["N", 0.3333, 0.1667, 0.1803], ["N", 0.5, 0.5, 0.1803], ["N", 0.6667, 0.8333, 0.1803], ["N", 0.5, 0.0, 0.1803], ["N", 0.6667, 0.3333, 0.1803], ["N", 0.8333, 0.6667, 0.1803], ["N", 0.8333, 0.1667, 0.1803], ["Ga", 0.0, 0.5, 0.2221], ["Ga", 0.1667, 0.8333, 0.2221], ["Ga", 0.0, 0.0, 0.2221], ["Ga", 0.1667, 0.3333, 0.2221], ["Ga", 0.3333, 0.6667, 0.2221], ["Ga", 0.3333, 0.1667, 0.2221], ["Ga", 0.5, 0.5, 0.2221], ["Ga", 0.6667, 0.8333, 0.2221], ["Ga", 0.5, 0.0, 0.2221], ["Ga", 0.6667, 0.3333, 0.2221], ["Ga", 0.8333, 0.6667, 0.2221], ["Ga", 0.8333, 0.1667, 0.2221], ["N", 0.1667, 0.6667, 0.2358], ["N", 0.3333, 1.0, 0.2358], ["N", 0.1667, 0.1667, 0.2358], ["N", 0.3333, 0.5, 0.2358], ["N", 0.5, 0.8333, 0.2358], ["N", 0.5, 0.3333, 0.2358], ["N", 0.6667, 0.6667, 0.2358], ["N", 0.8333, 1.0, 0.2358], ["N", 0.6667, 0.1667, 0.2358], ["N", 0.8333, 0.5, 0.2358], ["N", 0.0, 0.8333, 0.2358], ["N", 1.0, 0.3333, 0.2358], ["H", 0.3333, 1.0, 0.2576], ["H", 0.1667, 0.1667, 0.2576], ["H", 0.3333, 0.5, 0.2576], ["H", 0.5, 0.8333, 0.2576], ["H", 0.6667, 0.6667, 0.2576], ["H", 0.6667, 0.1667, 0.2576], ["H", 0.8333, 0.5, 0.2576], ["H", 0.0, 0.8333, 0.2576], ["H", 1.0, 0.3333, 0.2576], ["O", 0.4491, 0.134, 0.8349], ["O", 0.4751, 0.4825, 0.6413], ["P", 0.8109, 0.4105, 0.7904], ["O", 0.2315, 0.0056, 0.7106], ["O", 0.1215, 0.8396, 0.6409], ["O", 0.8704, 0.1434, 0.6332], ["Hf", 0.4742, 0.5062, 0.8915], ["O", 0.9601, 0.4582, 0.9585], ["O", 0.0004, 0.9828, 0.6405], ["O", 0.4234, 0.4347, 0.7867], ["P", 0.3539, 0.1491, 0.7201], ["O", 0.911, 0.9237, 0.7429], ["O", 0.8453, 0.872, 0.9101], ["O", 0.5283, 0.4097, 0.918], ["P", 0.8829, 0.4162, 0.6581], ["P", 0.0744, 0.8776, 0.8543], ["Hf", 0.2135, 0.4561, 0.8589], ["Hf", 0.9848, 0.1772, 0.6657], ["O", 0.6579, 0.3343, 0.9581], ["O", 0.976, 0.841, 0.6841], ["O", 0.6575, 0.8523, 0.6375], ["O", 0.6414, 0.803, 0.9649], ["O", 0.2098, 0.8709, 0.8532], ["O", 0.3683, 0.206, 0.9675], ["O", 0.5508, 0.7374, 0.7], ["O", 0.6221, 0.9875, 0.807], ["Hf", 0.0517, 0.8598, 0.727], ["O", 0.3497, 0.3558, 0.8632], ["P", 0.1884, 0.8413, 0.9303], ["O", 0.4322, 0.4724, 0.7032], ["O", 0.9272, 0.4552, 0.7694], ["O", 0.5502, 0.9997, 0.6804], ["O", 0.8065, 0.655, 0.9605], ["O", 0.0187, 0.9995, 0.9612], ["Hf", 0.6107, 0.1102, 0.7166], ["O", 0.6643, 0.9933, 0.7394], ["O", 0.241, 0.4314, 0.907], ["O", 0.8823, 0.095, 0.8003], ["O", 0.4298, 0.233, 0.6935], ["O", 0.5653, 0.7375, 0.7947], ["O", 0.858, 0.7169, 0.6386], ["Hf", 0.3013, 0.1614, 0.8504], ["O", 0.6928, 0.433, 0.7801], ["P", 0.8782, 0.1885, 0.8694], ["Hf", 0.5146, 0.8241, 0.6631], ["Hf", 0.0532, 0.0143, 0.9213], ["O", 0.4027, 0.1487, 0.8872], ["O", 0.0607, 0.941, 0.8262], ["O", 0.1128, 0.0043, 0.8752], ["O", 0.7434, 0.3433, 0.6409], ["P", 0.5096, 0.6756, 0.9532], ["O", 0.5264, 0.9387, 0.8756], ["O", 0.4983, 0.5389, 0.9636], ["O", 0.886, 0.5121, 0.6818], ["P", 0.633, 0.0574, 0.9407], ["O", 0.2403, 0.2177, 0.8128], ["O", 0.2459, 0.2183, 0.9215], ["O", 0.3699, 0.5828, 0.7391], ["Hf", 0.4448, 0.2168, 0.9313], ["O", 0.655, 0.9587, 0.9227], ["O", 0.1851, 0.3533, 0.9587], ["O", 0.8391, 0.5206, 0.9054], ["O", 0.2576, 0.7893, 0.9095], ["Hf", 0.7457, 0.8955, 0.7213], ["O", 0.9468, 0.7405, 0.8621], ["Hf", 0.229, 0.3672, 0.7292], ["P", 0.2712, 0.3526, 0.7967], ["O", 0.6274, 0.6535, 0.7391], ["O", 0.6017, 0.1526, 0.92], ["O", 0.3526, 0.7314, 0.6388], ["O", 0.1505, 0.5886, 0.8607], ["O", 0.1676, 0.3022, 0.6402], ["O", 0.1123, 0.9211, 0.7674], ["O", 0.8335, 0.2575, 0.8914], ["P", 0.7682, 0.1228, 0.8087], ["O", 0.0869, 0.4199, 0.7232], ["O", 0.8541, 0.4671, 0.8209], ["O", 0.9151, 0.3136, 0.6751], ["O", 0.5099, 0.9925, 0.9614], ["O", 0.1816, 0.7897, 0.9608], ["O", 0.8252, 0.7535, 0.7904], ["Hf", 0.7746, 0.5342, 0.8545], ["O", 0.6641, 0.3462, 0.8675], ["O", 0.7475, 0.2349, 0.7928], ["O", 0.6509, 0.8315, 0.8433], ["O", 0.8359, 0.0388, 0.875], ["Hf", 0.5586, 0.1417, 0.8684], ["O", 0.2511, 1.0, 0.9296], ["P", 0.557, 0.824, 0.8186], ["O", 0.5311, 0.6818, 0.9204], ["Hf", 0.3207, 0.7733, 0.8673], ["O", 0.006, 0.4992, 0.6374], ["O", 0.6791, 0.6399, 0.8835], ["O", 0.0223, 0.1934, 0.9198], ["Hf", 0.633, 0.5862, 0.7891], ["O", 0.1688, 0.2545, 0.6925], ["Hf", 0.3439, 0.3167, 0.6634], ["P", 0.4939, 0.6068, 0.721], ["O", 0.842, 0.021, 0.6912], ["O", 0.7555, 0.297, 0.7231], ["O", 0.6438, 0.5468, 0.8292], ["Hf", 0.8136, 0.3656, 0.9313], ["O", 0.2432, 0.4453, 0.8174], ["O", 0.1704, 0.314, 0.7715], ["O", 0.7724, 0.1595, 0.9567], ["O", 0.7784, 0.1754, 0.8414], ["Hf", 0.8208, 0.6794, 0.9203], ["P", 0.1723, 0.3049, 0.9277], ["Hf", 0.6672, 0.8524, 0.8877], ["O", 0.403, 0.6347, 0.872], ["Hf", 0.9408, 0.4683, 0.7225], ["O", 0.4542, 0.1136, 0.7366], ["Hf", 0.9732, 0.9415, 0.7867], ["P", 0.9899, 0.8421, 0.6517], ["O", 0.3407, 0.1751, 0.6389], ["O", 0.3768, 0.6791, 0.9613], ["O", 0.0361, 0.8013, 0.9204], ["O", 0.3034, 0.2263, 0.7392], ["O", 0.4102, 0.7891, 0.8265], ["O", 0.0096, 0.6709, 0.7296], ["O", 0.0272, 0.2712, 0.8594]]}, "structure_after_r2scan": {"lattice_angstrom": [[9.567, 5.524, 0.0], [-9.567, 5.524, 0.0], [0.0, 0.0, 46.775]], "sites_fractional": [["Ga", 0.0021, 0.5022, 0.5985], ["Ga", 0.1612, 0.8334, 0.6018], ["Ga", 0.0008, 0.0034, 0.5995], ["Ga", 0.1666, 0.3327, 0.6013], ["Ga", 0.3338, 0.6718, 0.6013], ["Ga", 0.3353, 0.17, 0.6005], ["Ga", 0.4985, 0.5, 0.6028], ["Ga", 0.6696, 0.8363, 0.5995], ["Ga", 0.5, 0.9997, 0.5932], ["Ga", 0.6768, 0.3384, 0.6023], ["Ga", 0.835, 0.6732, 0.5995], ["Ga", 0.8375, 0.1652, 0.5978], ["N", 0.1678, 0.6719, 0.5869], ["N", 0.331, 0.9984, 0.5872], ["N", 0.1679, 0.1677, 0.5859], ["N", 0.3327, 0.5034, 0.5876], ["N", 0.5014, 0.8341, 0.5849], ["N", 0.508, 0.3362, 0.5877], ["N", 0.6643, 0.6657, 0.5871], ["N", 0.8347, 0.9971, 0.5844], ["N", 0.6686, 0.1689, 0.5867], ["N", 0.8351, 0.5052, 0.5865], ["N", 0.0016, 0.8373, 0.5852], ["N", 0.0032, 0.3366, 0.5855], ["Ga", 0.1673, 0.668, 0.545], ["Ga", 0.3306, 0.9995, 0.5443], ["Ga", 0.1662, 0.1669, 0.5446], ["Ga", 0.3331, 0.5002, 0.5456], ["Ga", 0.5001, 0.8316, 0.5435], ["Ga", 0.5018, 0.3347, 0.5456], ["Ga", 0.6658, 0.6657, 0.5451], ["Ga", 0.8338, 0.9988, 0.5437], ["Ga", 0.6684, 0.169, 0.5439], ["Ga", 0.8332, 0.5009, 0.5447], ["Ga", 0.0002, 0.8341, 0.5443], ["Ga", 0.0019, 0.3343, 0.5443], ["N", 0.0, 0.5, 0.5306], ["N", 0.1667, 0.8333, 0.5306], ["N", 0.0, 0.0, 0.5306], ["N", 0.1667, 0.3333, 0.5306], ["N", 0.3333, 0.6667, 0.5306], ["N", 0.3333, 0.1667, 0.5306], ["N", 0.5, 0.5, 0.5306], ["N", 0.6667, 0.8333, 0.5306], ["N", 0.5, 0.0, 0.5306], ["N", 0.6667, 0.3333, 0.5306], ["N", 0.8333, 0.6667, 0.5306], ["N", 0.8333, 0.1667, 0.5306], ["Ga", 0.0, 0.5, 0.4888], ["Ga", 0.1667, 0.8333, 0.4888], ["Ga", 0.0, 0.0, 0.4888], ["Ga", 0.1667, 0.3333, 0.4888], ["Ga", 0.3333, 0.6667, 0.4888], ["Ga", 0.3333, 0.1667, 0.4888], ["Ga", 0.5, 0.5, 0.4888], ["Ga", 0.6667, 0.8333, 0.4888], ["Ga", 0.5, 0.0, 0.4888], ["Ga", 0.6667, 0.3333, 0.4888], ["Ga", 0.8333, 0.6667, 0.4888], ["Ga", 0.8333, 0.1667, 0.4888], ["N", 0.1667, 0.6667, 0.4751], ["N", 0.3333, 1.0, 0.4751], ["N", 0.1667, 0.1667, 0.4751], ["N", 0.3333, 0.5, 0.4751], ["N", 0.5, 0.8333, 0.4751], ["N", 0.5, 0.3333, 0.4751], ["N", 0.6667, 0.6667, 0.4751], ["N", 0.8333, 1.0, 0.4751], ["N", 0.6667, 0.1667, 0.4751], ["N", 0.8333, 0.5, 0.4751], ["N", 0.0, 0.8333, 0.4751], ["N", 1.0, 0.3333, 0.4751], ["Ga", 0.1667, 0.6667, 0.4333], ["Ga", 0.3333, 1.0, 0.4333], ["Ga", 0.1667, 0.1667, 0.4333], ["Ga", 0.3333, 0.5, 0.4333], ["Ga", 0.5, 0.8333, 0.4333], ["Ga", 0.5, 0.3333, 0.4333], ["Ga", 0.6667, 0.6667, 0.4333], ["Ga", 0.8333, 1.0, 0.4333], ["Ga", 0.6667, 0.1667, 0.4333], ["Ga", 0.8333, 0.5, 0.4333], ["Ga", 0.0, 0.8333, 0.4333], ["Ga", 1.0, 0.3333, 0.4333], ["N", 0.0, 0.5, 0.4196], ["N", 0.1667, 0.8333, 0.4196], ["N", 0.0, 0.0, 0.4196], ["N", 0.1667, 0.3333, 0.4196], ["N", 0.3333, 0.6667, 0.4196], ["N", 0.3333, 0.1667, 0.4196], ["N", 0.5, 0.5, 0.4196], ["N", 0.6667, 0.8333, 0.4196], ["N", 0.5, 0.0, 0.4196], ["N", 0.6667, 0.3333, 0.4196], ["N", 0.8333, 0.6667, 0.4196], ["N", 0.8333, 0.1667, 0.4196], ["Ga", 0.0, 0.5, 0.3777], ["Ga", 0.1667, 0.8333, 0.3777], ["Ga", 0.0, 0.0, 0.3777], ["Ga", 0.1667, 0.3333, 0.3777], ["Ga", 0.3333, 0.6667, 0.3777], ["Ga", 0.3333, 0.1667, 0.3777], ["Ga", 0.5, 0.5, 0.3777], ["Ga", 0.6667, 0.8333, 0.3777], ["Ga", 0.5, 0.0, 0.3777], ["Ga", 0.6667, 0.3333, 0.3777], ["Ga", 0.8333, 0.6667, 0.3777], ["Ga", 0.8333, 0.1667, 0.3777], ["N", 0.1667, 0.6667, 0.3641], ["N", 0.3333, 1.0, 0.3641], ["N", 0.1667, 0.1667, 0.3641], ["N", 0.3333, 0.5, 0.3641], ["N", 0.5, 0.8333, 0.3641], ["N", 0.5, 0.3333, 0.3641], ["N", 0.6667, 0.6667, 0.3641], ["N", 0.8333, 1.0, 0.3641], ["N", 0.6667, 0.1667, 0.3641], ["N", 0.8333, 0.5, 0.3641], ["N", 0.0, 0.8333, 0.3641], ["N", 1.0, 0.3333, 0.3641], ["H", 0.3333, 1.0, 0.3422], ["H", 0.1667, 0.1667, 0.3422], ["H", 0.3333, 0.5, 0.3422], ["H", 0.5, 0.8333, 0.3422], ["H", 0.6667, 0.6667, 0.3422], ["H", 0.6667, 0.1667, 0.3422], ["H", 0.8333, 0.5, 0.3422], ["H", 0.0, 0.8333, 0.3422], ["H", 1.0, 0.3333, 0.3422], ["Ga", 0.9949, 0.4949, 0.9969], ["Ga", 0.1648, 0.8279, 0.9995], ["Ga", 0.0017, 0.9981, 0.9993], ["Ga", 0.1673, 0.3311, 0.9987], ["Ga", 0.333, 0.6653, 0.0002], ["Ga", 0.3334, 0.1675, 0.0035], ["Ga", 0.499, 0.4998, 0.0023], ["Ga", 0.6655, 0.8304, 0.0036], ["Ga", 0.4984, 0.9982, 0.0014], ["Ga", 0.6627, 0.3356, 0.9976], ["Ga", 0.8293, 0.6636, 0.9992], ["Ga", 0.8262, 0.1651, 0.9986], ["N", 0.1632, 0.6596, 0.0125], ["N", 0.3301, 0.9946, 0.0137], ["N", 0.1641, 0.1663, 0.0141], ["N", 0.3289, 0.4971, 0.0141], ["N", 0.4976, 0.8327, 0.015], ["N", 0.5038, 0.3377, 0.0152], ["N", 0.6674, 0.6653, 0.0156], ["N", 0.8336, 0.0021, 0.0124], ["N", 0.664, 0.1683, 0.0131], ["N", 0.8322, 0.4978, 0.0127], ["N", 0.9994, 0.8298, 0.013], ["N", 0.9971, 0.3284, 0.0114], ["Ga", 0.1656, 0.6649, 0.0548], ["Ga", 0.3325, 0.9984, 0.0557], ["Ga", 0.1658, 0.1672, 0.0556], ["Ga", 0.3323, 0.4993, 0.0556], ["Ga", 0.499, 0.8331, 0.0562], ["Ga", 0.5022, 0.3349, 0.0561], ["Ga", 0.6674, 0.6659, 0.0563], ["Ga", 0.8343, 0.0014, 0.0551], ["Ga", 0.6667, 0.1679, 0.0551], ["Ga", 0.8331, 0.4995, 0.0545], ["Ga", 0.9997, 0.8324, 0.0549], ["Ga", 0.9998, 0.333, 0.0543], ["N", 0.0, 0.5, 0.0692], ["N", 0.1667, 0.8333, 0.0692], ["N", 0.0, 0.0, 0.0692], ["N", 0.1667, 0.3333, 0.0692], ["N", 0.3333, 0.6667, 0.0692], ["N", 0.3333, 0.1667, 0.0692], ["N", 0.5, 0.5, 0.0692], ["N", 0.6667, 0.8333, 0.0692], ["N", 0.5, 0.0, 0.0692], ["N", 0.6667, 0.3333, 0.0692], ["N", 0.8333, 0.6667, 0.0692], ["N", 0.8333, 0.1667, 0.0692], ["Ga", 0.0, 0.5, 0.111], ["Ga", 0.1667, 0.8333, 0.111], ["Ga", 0.0, 0.0, 0.111], ["Ga", 0.1667, 0.3333, 0.111], ["Ga", 0.3333, 0.6667, 0.111], ["Ga", 0.3333, 0.1667, 0.111], ["Ga", 0.5, 0.5, 0.111], ["Ga", 0.6667, 0.8333, 0.111], ["Ga", 0.5, 0.0, 0.111], ["Ga", 0.6667, 0.3333, 0.111], ["Ga", 0.8333, 0.6667, 0.111], ["Ga", 0.8333, 0.1667, 0.111], ["N", 0.1667, 0.6667, 0.1247], ["N", 0.3333, 1.0, 0.1247], ["N", 0.1667, 0.1667, 0.1247], ["N", 0.3333, 0.5, 0.1247], ["N", 0.5, 0.8333, 0.1247], ["N", 0.5, 0.3333, 0.1247], ["N", 0.6667, 0.6667, 0.1247], ["N", 0.8333, 1.0, 0.1247], ["N", 0.6667, 0.1667, 0.1247], ["N", 0.8333, 0.5, 0.1247], ["N", 0.0, 0.8333, 0.1247], ["N", 1.0, 0.3333, 0.1247], ["Ga", 0.1667, 0.6667, 0.1666], ["Ga", 0.3333, 1.0, 0.1666], ["Ga", 0.1667, 0.1667, 0.1666], ["Ga", 0.3333, 0.5, 0.1666], ["Ga", 0.5, 0.8333, 0.1666], ["Ga", 0.5, 0.3333, 0.1666], ["Ga", 0.6667, 0.6667, 0.1666], ["Ga", 0.8333, 1.0, 0.1666], ["Ga", 0.6667, 0.1667, 0.1666], ["Ga", 0.8333, 0.5, 0.1666], ["Ga", 0.0, 0.8333, 0.1666], ["Ga", 1.0, 0.3333, 0.1666], ["N", 0.0, 0.5, 0.1803], ["N", 0.1667, 0.8333, 0.1803], ["N", 0.0, 0.0, 0.1803], ["N", 0.1667, 0.3333, 0.1803], ["N", 0.3333, 0.6667, 0.1803], ["N", 0.3333, 0.1667, 0.1803], ["N", 0.5, 0.5, 0.1803], ["N", 0.6667, 0.8333, 0.1803], ["N", 0.5, 0.0, 0.1803], ["N", 0.6667, 0.3333, 0.1803], ["N", 0.8333, 0.6667, 0.1803], ["N", 0.8333, 0.1667, 0.1803], ["Ga", 0.0, 0.5, 0.2221], ["Ga", 0.1667, 0.8333, 0.2221], ["Ga", 0.0, 0.0, 0.2221], ["Ga", 0.1667, 0.3333, 0.2221], ["Ga", 0.3333, 0.6667, 0.2221], ["Ga", 0.3333, 0.1667, 0.2221], ["Ga", 0.5, 0.5, 0.2221], ["Ga", 0.6667, 0.8333, 0.2221], ["Ga", 0.5, 0.0, 0.2221], ["Ga", 0.6667, 0.3333, 0.2221], ["Ga", 0.8333, 0.6667, 0.2221], ["Ga", 0.8333, 0.1667, 0.2221], ["N", 0.1667, 0.6667, 0.2358], ["N", 0.3333, 1.0, 0.2358], ["N", 0.1667, 0.1667, 0.2358], ["N", 0.3333, 0.5, 0.2358], ["N", 0.5, 0.8333, 0.2358], ["N", 0.5, 0.3333, 0.2358], ["N", 0.6667, 0.6667, 0.2358], ["N", 0.8333, 1.0, 0.2358], ["N", 0.6667, 0.1667, 0.2358], ["N", 0.8333, 0.5, 0.2358], ["N", 0.0, 0.8333, 0.2358], ["N", 1.0, 0.3333, 0.2358], ["H", 0.3333, 1.0, 0.2576], ["H", 0.1667, 0.1667, 0.2576], ["H", 0.3333, 0.5, 0.2576], ["H", 0.5, 0.8333, 0.2576], ["H", 0.6667, 0.6667, 0.2576], ["H", 0.6667, 0.1667, 0.2576], ["H", 0.8333, 0.5, 0.2576], ["H", 0.0, 0.8333, 0.2576], ["H", 1.0, 0.3333, 0.2576], ["O", 0.4478, 0.134, 0.834], ["O", 0.4725, 0.4826, 0.6412], ["P", 0.814, 0.4115, 0.79], ["O", 0.2308, 0.9959, 0.7105], ["O", 0.1186, 0.8399, 0.6408], ["O", 0.8669, 0.1463, 0.6341], ["Hf", 0.4777, 0.5059, 0.8907], ["O", 0.963, 0.4605, 0.9584], ["O", 0.9981, 0.9835, 0.6404], ["O", 0.4253, 0.4387, 0.7853], ["P", 0.3486, 0.1419, 0.72], ["O", 0.91, 0.9195, 0.7431], ["O", 0.8459, 0.8698, 0.91], ["O", 0.5297, 0.4099, 0.9178], ["P", 0.8795, 0.42, 0.6582], ["P", 0.0784, 0.879, 0.854], ["Hf", 0.2157, 0.4548, 0.8586], ["Hf", 0.9843, 0.1821, 0.6662], ["O", 0.6603, 0.3342, 0.9577], ["O", 0.9726, 0.8402, 0.684], ["O", 0.6554, 0.8526, 0.6377], ["O", 0.6424, 0.802, 0.9648], ["O", 0.2132, 0.8711, 0.8538], ["O", 0.371, 0.1999, 0.9671], ["O", 0.5548, 0.7342, 0.6997], ["O", 0.6256, 0.9895, 0.8077], ["Hf", 0.0495, 0.8536, 0.7268], ["O", 0.3508, 0.3548, 0.8629], ["P", 0.1875, 0.8387, 0.9301], ["O", 0.4352, 0.4697, 0.7036], ["O", 0.9275, 0.453, 0.7684], ["O", 0.5474, 0.9932, 0.6814], ["O", 0.8083, 0.6534, 0.9607], ["O", 0.0211, 0.9973, 0.9612], ["Hf", 0.606, 0.103, 0.7176], ["O", 0.6628, 0.9877, 0.7399], ["O", 0.2414, 0.4291, 0.907], ["O", 0.886, 0.096, 0.8008], ["O", 0.423, 0.2265, 0.6935], ["O", 0.5703, 0.7399, 0.795], ["O", 0.8556, 0.7176, 0.6384], ["Hf", 0.2997, 0.16, 0.8494], ["O", 0.6954, 0.4332, 0.7797], ["P", 0.8834, 0.1909, 0.8697], ["Hf", 0.512, 0.8191, 0.6634], ["Hf", 0.0542, 0.0125, 0.9213], ["O", 0.4049, 0.1509, 0.8864], ["O", 0.0735, 0.9489, 0.826], ["O", 0.1123, 0.0027, 0.8753], ["O", 0.7417, 0.3427, 0.6407], ["P", 0.5109, 0.6745, 0.9531], ["O", 0.5268, 0.9385, 0.8757], ["O", 0.4991, 0.5377, 0.9636], ["O", 0.8754, 0.511, 0.682], ["P", 0.636, 0.0598, 0.9405], ["O", 0.2462, 0.2217, 0.8119], ["O", 0.248, 0.217, 0.9216], ["O", 0.3714, 0.5846, 0.7383], ["Hf", 0.4471, 0.2166, 0.9307], ["O", 0.6563, 0.9587, 0.923], ["O", 0.1859, 0.3512, 0.9586], ["O", 0.8405, 0.5212, 0.9051], ["O", 0.2552, 0.7835, 0.9097], ["Hf", 0.7473, 0.8949, 0.7212], ["O", 0.949, 0.7419, 0.8605], ["Hf", 0.2301, 0.3672, 0.7291], ["P", 0.2745, 0.356, 0.7961], ["O", 0.6285, 0.6509, 0.7395], ["O", 0.6069, 0.1545, 0.9193], ["O", 0.3519, 0.7293, 0.6387], ["O", 0.1527, 0.5874, 0.8602], ["O", 0.1662, 0.3033, 0.64], ["O", 0.1114, 0.9133, 0.7672], ["O", 0.8459, 0.2653, 0.8918], ["P", 0.7727, 0.1245, 0.8092], ["O", 0.086, 0.4158, 0.7229], ["O", 0.8592, 0.4709, 0.8202], ["O", 0.9182, 0.322, 0.6753], ["O", 0.5123, 0.996, 0.9611], ["O", 0.1817, 0.7904, 0.9609], ["O", 0.8298, 0.7519, 0.7912], ["Hf", 0.7777, 0.5341, 0.8542], ["O", 0.6701, 0.3446, 0.8668], ["O", 0.7517, 0.2363, 0.7933], ["O", 0.6532, 0.8325, 0.8437], ["O", 0.8371, 0.0407, 0.8757], ["Hf", 0.5576, 0.1409, 0.8672], ["O", 0.2519, 0.9976, 0.9285], ["P", 0.5602, 0.8259, 0.8189], ["O", 0.5341, 0.6802, 0.9203], ["Hf", 0.3219, 0.7709, 0.8675], ["O", 0.0022, 0.5061, 0.6376], ["O", 0.6819, 0.6365, 0.8831], ["O", 0.0242, 0.1917, 0.9197], ["Hf", 0.6362, 0.5865, 0.7892], ["O", 0.169, 0.2555, 0.6921], ["Hf", 0.3423, 0.3154, 0.6632], ["P", 0.4965, 0.6049, 0.7211], ["O", 0.8446, 0.0258, 0.6918], ["O", 0.7534, 0.2889, 0.7228], ["O", 0.6433, 0.5422, 0.829], ["Hf", 0.8181, 0.3675, 0.931], ["O", 0.2477, 0.448, 0.8172], ["O", 0.1712, 0.3164, 0.7713], ["O", 0.7754, 0.1605, 0.9566], ["O", 0.7828, 0.1776, 0.8419], ["Hf", 0.8187, 0.6767, 0.9205], ["P", 0.1742, 0.3033, 0.9277], ["Hf", 0.6691, 0.8544, 0.8879], ["O", 0.4047, 0.6336, 0.8722], ["Hf", 0.9382, 0.4618, 0.7219], ["O", 0.4514, 0.112, 0.7371], ["Hf", 0.9766, 0.939, 0.7865], ["P", 0.9871, 0.8425, 0.6516], ["O", 0.3377, 0.1745, 0.6385], ["O", 0.3782, 0.6783, 0.961], ["O", 0.0351, 0.7979, 0.9202], ["O", 0.2927, 0.2157, 0.7388], ["O", 0.4131, 0.7901, 0.8266], ["O", 0.0093, 0.6657, 0.7286], ["O", 0.0315, 0.2686, 0.8589]]}, "definitions": "The barrier for holes is the channel's valence edge less the insulator's, and that for electrons is the insulator's conduction edge less the channel's. By our own rule, the glass's valence edge passes over one filled level for every 20 anions, which in oxides usually puts it 0.2 to 0.7 eV under the highest, and with nitrogen can put it further. Its conduction edge passes over up to as many empty levels that are spread over fewer than ten atoms.", "run_times": ["r²SCAN and HSE06 on the channel's crystal (4 atoms): 11 s on 16 vCPUs (Intel Xeon).", "melt, quench and vibrations of the glass with PET-MAD, 6 runs (96 atoms): 1,953 to 2,842 s each on 4 vCPUs (AMD EPYC).", "r²SCAN relaxation of the glass in the DFT code, 6 runs (96 atoms): 174 to 412 s each on 16 vCPUs (AMD EPYC, Intel Xeon).", "levels of the glass in the DFT code, once with HSE06 and twice with dielectric-dependent PBE0, 6 runs (96 atoms): 383 to 641 s each on 16 vCPUs (AMD EPYC, Intel Xeon).", "melt and quench of the insulator on the channel with PET-MAD, 10 runs (289 atoms): 849 to 1,989 s each on 16 vCPUs (AMD EPYC, Intel Xeon).", "r²SCAN relaxation of the stack in the DFT code, 10 runs (379 atoms): 580 to 1,267 s each on 16 vCPUs (Intel Xeon)."]}